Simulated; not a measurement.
{"fragment": "CH3CH2CH", "formula": "C3H6", "face": "Ni(111)", "about": "Part of a network of reactions for the thermal atomic layer deposition of Ni on itself. The slab was cut from the crystal at rev-vdW-DF2's lattice (a = 3.497 Å), and is 6.1 Å thick, with its lowest 50% of atoms held. It's a magnet in rev-vdW-DF2, with up to 0.7 μB on an atom, and the learned potentials that proposed its structures take no spin. In rev-vdW-DF2's tests of this slab with Cl, CO and an adatom, a finer k-mesh than the energies' moved an energy of adsorption by up to 0.01 eV (0.8%), a wider cell (where the site was the same) by 0.007 eV (0.4%), and more held layers by 0.01 eV (0.6%), where the percentages are of those energies' mean size. r²SCAN+rVV10 makes the clean slab a stronger magnet than rev-vdW-DF2 does (0.81 μB an atom against 0.65), and can stand apart on it: counted from CH₄ and H₂, it puts a C atom 0.48 eV higher, against at most 0.13 on the pure metals without spin.", "method": "Plane-wave PAW DFT. rev-vdW-DF2 made the structures and vibrations, from starts that learned potentials proposed, and r²SCAN+rVV10, optB88-vdW and RPBE are single points on those structures. optB88-vdW is close kin to rev-vdW-DF2, so their agreement shows little, and RPBE has no dispersion, so it binds large fragments too weakly. A star marks what is adsorbed. Each fragment is alone in its cell on a clean face, where a film that grows is crowded and rough. Energies are electronic, with no zero-point energy unless they say so. The slab is Ni64, with its lowest 32 atoms held, in a cell of 0.85 nm² by 22.5 Å, with a dipole correction. Its k-mesh is 2×2 shifted for structures and 3×3 shifted for energies, which are extrapolated from a Gaussian smearing of 0.2 eV. Each energy had a search for lower electronic states. rev-vdW-DF2's also tested for a magnet, and the other methods have spin only where it found one. Free molecules and solids were relaxed in rev-vdW-DF2 too, in cells and meshes of their own, and each method has one cutoff for them and the slab. Atoms count as bonded within 1.22 times the sum of their covalent radii plus 0.1 Å, and hollows of different stacking aren't told apart. Wavenumbers are with the slab held still, so by the reduced mass the stretch of a bond to one of its atoms is too low, by up to about half where that atom is much the lighter.", "search": "The learned potential PET-MAD relaxed 112 starts, which were made by docking it at random sites. It then tried 64 changes to the lowest. Another learned potential relaxed 144 more starts. DFT relaxed 5 of the proposed structures.", "known_errors": ["Against 9 binding energies of H, O and small molecules on Ru, Rh and Ir, derived from measurements, the mean absolute error was 0.33 eV (29% of the mean size) in rev-vdW-DF2, 0.49 (43%) in r²SCAN+rVV10, 0.33 (29%) in optB88-vdW and 0.29 (25%) in RPBE. In rev-vdW-DF2, all of them were too strong. RPBE's error is mostly that of NH₃ and two alkanes, which it binds too weakly or not at all. In rev-vdW-DF2, 7 differences between them of over 0.2 eV (0.61 on average) were 25% off, and 100% had the right sign. So rev-vdW-DF2 missed our pass mark (0.2 eV and 25%, with differences under 50% off and 85% right in sign). Trends between faces are barely tested. No measured case had a halogen, a precursor or a large ligand, or was on Mo or a compound.", "A random 75 early fragments were searched again, about three times as hard and from another seed. In rev-vdW-DF2 that found a state over 0.1 eV lower (3% of a mean formation energy) in 6 of them, by at most 0.8 eV. The larger ones among them had had about 50 to 65 starts on PET-MAD, where later ones have 112."], "first_starts_that_became_something_else_on_PET-MAD": {"CH3CH2C* + H*": 13}, "formation_energy_eV": {"reaction": "3 CH4(g) → CH3CH2CH* + 3 H2(g)", "rev-vdW-DF2": 1.86, "r²SCAN+rVV10": 2.09, "optB88-vdW": 1.89, "RPBE": 2.95, "range": "1.09 eV, 50% of their mean size (0.23 eV without RPBE)", "signs": "agree"}, "in_rev-vdW-DF2": {"bonded": "C to 3 Ni; H to 1 Ni", "bonds_to_the_slab_Å": {"C1–Ni(s)": [1.91, 1.91, 1.99], "H2–Ni(s)": [1.65]}, "own_bonds_Å": {"C1–H2": 1.2, "C1–C3": 1.52, "C3–H4": 1.1, "C3–H5": 1.11, "C3–C6": 1.53, "C6–H7": 1.1, "C6–H8": 1.1, "C6–H9": 1.1}, "bader_charge_e": -0.3, "bader_charges_e": {"C1": -0.4, "H2": -0.01, "C3": 0.07, "H4": 0.01, "H5": 0.02, "C6": 0.03, "H7": 0.0, "H8": 0.01, "H9": -0.0}, "work_function_eV": {"clean": 5.33, "with_it": 4.69}, "d_band_centre_of_the_bonded_atoms_when_clean_eV": -1.46, "moment_of_the_cell_μB": {"clean": 41.45, "with_it": 40.21}, "largest_move_of_a_slab_atom_Å": 0.08, "wavenumbers_cm-1": "55 81 119 217 239 289 372 506 592 765 895 1005 1018 1044 1215 1260 1353 1408 1436 1443 1517 2026 2899 2936 2955 3003 3015", "poses_and_their_eV_above_it_on_the_structures_mesh": [["C to 3 Ni; H to 1 Ni", 0.0], ["C to 3 Ni; H to 1 Ni", 0.03], ["C to 3 Ni; H to 1 Ni", 0.06], ["C to 3 Ni; H to 1 Ni", 0.08]], "structure_Å": "C1 0.00 0.00 1.37; H2 -0.99 0.60 1.68; C3 0.52 -0.37 2.75; H4 1.47 -0.92 2.66; H5 0.74 0.57 3.29; C6 -0.50 -1.19 3.55; H7 -0.12 -1.40 4.56; H8 -0.70 -2.15 3.05; H9 -1.46 -0.66 3.65; Ni(s) -0.04 -1.40 0.07; Ni(s) -1.30 0.75 0.07; Ni(s) 1.20 0.74 0.08"}, "run_times": ["a search for a fragment's poses with the learned potential PET-MAD (73 atoms): 458 s on 16 vCPUs (AMD EPYC).", "relaxations with a learned potential, and not DFT (73 atoms): 9 s on one shared H100.", "rev-vdW-DF2 relaxation of a slab, 6 runs (64 to 73 atoms): 78 to 687 s each on 16 vCPUs (AMD EPYC, Intel Xeon).", "rev-vdW-DF2 single point on a slab, with a search for lower electronic states, 3 runs (64 to 73 atoms): 145 to 498 s each on 16 vCPUs (AMD EPYC, Intel Xeon).", "r²SCAN+rVV10 single point on a slab, with a search for lower electronic states, 2 runs (64 to 73 atoms): 550 to 640 s each on 16 vCPUs (Intel Xeon).", "optB88-vdW single point on a slab, with a search for lower electronic states, 2 runs (64 to 73 atoms): 158 to 532 s each on 16 vCPUs (AMD EPYC, Intel Xeon).", "RPBE single point on a slab, with a search for lower electronic states, 2 runs (64 to 73 atoms): 316 to 419 s each on 16 vCPUs (Intel Xeon).", "rev-vdW-DF2 force constants of an adsorbate by finite differences in the DFT code, 2 runs (73 atoms): 425 to 523 s each on 16 vCPUs (AMD EPYC)."]}